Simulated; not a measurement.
{"formula": "CeCoIn5", "space_group": "P4/mmm", "property": "relaxed structure and ground state", "method": {"name": "B3LYP", "program": "dft", "in_general": "The crystal is relaxed with density functional theory in a plane-wave PAW code, using B3LYP, a hybrid functional that was fitted to molecules, with a fifth of exact exchange, with spin. DFT starts from a learned potential's guess (PET-MAD or PET-OMat) where that lies near the starting structure, and from the starting structure too where the guess goes far. A few collinear magnetic orders are tried wherever a moment survives, and the relaxation keeps the starting symmetry unless such an order lowers it. All this is at 0 K, for perfectly ordered crystals, without zero-point energy, spin–orbit coupling, a Hubbard U or long-range dispersion forces. Here r²SCAN relaxes each crystal first and searches its magnetic orders. B3LYP then relaxes it again on a coarser k-mesh, and its energy is corrected to the usual mesh by the change that r²SCAN shows between the two. In HSE06, where we tested it, that leaves an error of about 2 meV per atom in an insulator, and up to 20 in a metal. Where both functionals give a crystal no moments and a gap of over 0.15 eV, and r²SCAN shows that the coarser mesh displaces its structure, that is corrected in the same way.", "caveats": ["Elemental Ce has several states of the f electrons in B3LYP, and we haven't checked that the lowest is found. So a formation energy is less sure than usual.", "In a magnetic alloy or element, B3LYP has several states of the d orbitals, and one of lower symmetry may lie below this one. In our tests in HSE06 one did in four of eight such metals, by 0.04 to 0.21 eV per atom.", "The hcp Co that was compared keeps the crystal's symmetry. In our tests in HSE06, a state of its d orbitals with lower symmetry lay up to 0.11 eV per atom below that, though still above fcc Co."]}, "notes": ["Ce's 4f electrons are in the valence. Functionals often place such levels poorly, and we haven't tested B3LYP on them.", "In a magnetic alloy or element, B3LYP has several states of the d orbitals, and one of lower symmetry may lie below this one. In our tests in HSE06 one did in four of eight such metals, by 0.04 to 0.21 eV per atom.", "The hcp Co that was compared keeps the crystal's symmetry. In our tests in HSE06, a state of its d orbitals with lower symmetry lay up to 0.11 eV per atom below that, though still above fcc Co.", "Elemental Ce has several states of the f electrons in B3LYP, and we haven't checked that the lowest is found. So a formation energy is less sure than usual."], "values": {"volume_Å3_per_atom": 25.22, "density_g_per_cm3": 7.27, "formation_energy_eV_per_atom": -0.293, "band_gap_eV": 0.0, "magnetic_order": "antiferromagnetic", "net_spin_moment_μB_per_formula_unit": 0.0, "largest_atomic_spin_moment_μB": 1.82}, "structure": {"cell": {"a": 4.795, "c": 7.677}, "sites": [["Ce", "1a", 0, 0, 0], ["Co", "1b", 0, 0, 0.5], ["In", "1c", 0.5, 0.5, 0], ["In", "4i", 0, 0.5, 0.3054]], "relaxed_in": "B3LYP", "starting_structure": "a measured one from the Crystallography Open Database", "before_relaxation": {"space_group": "P4/mmm", "cell": {"a": 4.601, "c": 7.54}, "sites": [["Ce", "1a", 0, 0, 0], ["Co", "1b", 0, 0, 0.5], ["In", "1c", 0.5, 0.5, 0], ["In", "4i", 0, 0.5, 0.3103]]}}, "measured": ["Measured at an unlisted temperature: a = 4.601 Å and c = 7.540 Å (Izvestiya Akademii Nauk SSSR, Metally, page 213, 1989; COD 1524640). The relaxed volume is 10.6% larger. In the measured cell, the relaxed fractional coordinates put every atom within 0.04 Å of its measured place."], "notes_on_the_results": {"notes": ["Relaxed CeCoIn₅: space group P4/mmm, 7 atoms in the primitive cell, 25.22 Å³ per atom, 7.27 g/cm³", "Neighbours: Ce has 12 In (8 at 3.35 and 4 at 3.39 Å). Co has 8 In at 2.83 Å [cube]. In1 has 8 In at 3.35 Å and 4 Ce at 3.39 Å [cuboctahedron]. In2 has 2 Co at 2.83 Å, 7 In (1 at 2.99, 2 at 3.35 and 4 at 3.39 Å) and 2 Ce at 3.35 Å. The shortest Ce–Co distance is 3.84 Å.", "Formation energy: −0.293 eV per atom, from double hcp Ce (space group P6_3/mmc, ferromagnetic in the lowest state that our search found in B3LYP; B3LYP puts this form 18 meV per atom lower than fcc Ce), ferromagnetic fcc Co (space group Fm-3m; B3LYP puts this form 191 meV per atom lower than hcp Co) and tetragonal In (space group I4/mmm).", "Magnetism: antiferromagnetic, with no net moment. Co spins are opposed in all of the Co–Co pairs at 4.80 Å and in none at 6.78 Å. Ce spins are opposed in all of the Ce–Ce pairs at 4.80 Å and in none at 6.78 Å. The spins form alternating (110) layers, 3.4 Å apart. The moments within atomic spheres, whose radii are about 0.4 of each atom's shortest bond and so grow with it, are Ce ±1.05, Co ±1.82 μB. This order is the lowest that a search in r²SCAN found from seven collinear starts.", "B3LYP began from r²SCAN's result, and ran on a coarser k-mesh. r²SCAN doesn't end in one state on that mesh and on the usual one, so it can't correct the energy for that mesh, which may leave it off by up to 50 meV per atom.", "r²SCAN had relaxed the crystal to 22.99 Å³ per atom.", "Band gap (B3LYP): none, so it is a metal."]}, "run_times": {"this_calculation": ["r²SCAN single point, 12 runs: from 9 s (7 atoms, 192 k-points, light settings) to 3.7 min (14 atoms, 96 k-points, spin-polarised, light settings) on 4 vCPUs (AMD EPYC), summing to 15 min.", "r²SCAN single point, 3 runs (14 atoms, spin-polarised): from 37 s (288 k-points) to 42 s (256 k-points) on 16 vCPUs, summing to 2.0 min.", "r²SCAN relaxation, 3 runs (spin-polarised): from 62 s (14 atoms, 128 k-points, 5 steps) to 2.6 min (7 atoms, 576 k-points, 4 steps) on 16 vCPUs, summing to 4.7 min.", "B3LYP single point, 4 runs (spin-polarised): from 6.6 min (7 atoms, 108 k-points) to 20 min (14 atoms, 54 k-points) on 16 vCPUs (Intel Xeon), summing to 62 min.", "PBEsol+U single point, 4 runs (spin-polarised): from 4 s (7 atoms, 18 k-points) to 15 s (14 atoms, 8 k-points) on 4 vCPUs (AMD EPYC), summing to 31 s.", "PBEsol+U search for the lowest filling of the orbitals, 2 runs (spin-polarised, light settings): 18 s (7 atoms, 18 k-points) and 50 s (14 atoms, 8 k-points) on 4 vCPUs (Intel Xeon).", "B3LYP relaxation, with its SCF unconverged (14 atoms, 54 k-points, spin-polarised): 47 s on 16 vCPUs (AMD EPYC).", "B3LYP relaxation, 2 runs (spin-polarised): 22 min (7 atoms, 108 k-points, 6 steps) and 25 min (14 atoms, 54 k-points, 5 steps) on 16 vCPUs.", "Together these used 32 vCPU-hours."]}}